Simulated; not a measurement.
{"series": "on hydroxylated anatase TiO₂(001), with 4.7 terminal OH per nm²: a precursor of Zr binds at O–H and loses NMe₂ as HNMe₂", "what_changes": "the rest of the precursor", "about": "These values are gathered from the members' own records, and the series may have further members that aren't given here. A pair of members is compared in the methods that have both. The methods disagree on it if two put it in opposite orders, each by more than any stated margin, and it's otherwise too close to tell if one is within that margin. Signs are counted likewise. A percentage is null where the mean size is within the margin. Agreement between methods doesn't show that they're right.", "quantities": [{"quantity": "the reaction energy, in eV", "methods_and_checks": ["Plane-wave PAW DFT on slabs in the DFT code, with no zero-point terms. A learned potential proposed the structures, r²SCAN+rVV10 converged them, and any other method is a single point on those. This sort of step missed our check against measurements. Against 4 measured apparent activation energies, of silanes with silica's OH and of water with Al–CH₃, with zero-point terms added, r²SCAN+rVV10 was off by 0.27 eV on average (31% of their mean size), and too low in 2. On the same structures the error was 0.26 eV (30%) in HSE06-D3(BJ), 0.28 eV (33%) in rev-vdW-DF2, 0.48 eV (56%) in RPBE. Of 5 differences over 0.3 eV between those cases, r²SCAN+rVV10 had the right sign in 3, and was off by 0.45 eV (55%) on average. One reference was measured in supercritical CO₂, and one is our slope through two measured rates. No barrier of a metal precursor, or on a nitride, was checked. As a rough test of energies, one molecule's ligand exchanges in r²SCAN+rVV10 released this share of a whole cycle's measured heat, which includes the film's condensation: 72% for Al₂O₃. RPBE has no dispersion term, so can put a state that dispersion binds, as it does a large adsorbed molecule, far too high. The methods' agreement is therefore also counted without it."], "members": [{"member": "Zr(NMe₂)₄", "note": "Its own record lists a doubt.", "r²SCAN+rVV10": -2.17, "HSE06-D3(BJ)": -2.0, "rev-vdW-DF2": -1.54, "RPBE": 1.0}, {"member": "ZrCp(NMe₂)₃", "r²SCAN+rVV10": -1.87, "HSE06-D3(BJ)": -2.04, "rev-vdW-DF2": -1.68, "RPBE": -0.79}], "agreement": {"margin": 0.03, "all methods but RPBE": {"on_each_member's_sign": {"agree": 2, "disagree": 0}, "on_each_pair's_order": {"agree": 0, "disagree": 1}}, "all methods": {"on_each_member's_sign": {"agree": 1, "disagree": 1}, "on_each_pair's_order": {"agree": 0, "disagree": 1}}, "HSE06-D3(BJ) against r²SCAN+rVV10": {"on_each_member's_sign": {"agree": 2, "disagree": 0}, "on_each_pair's_order": {"agree": 0, "disagree": 1}, "mean_difference": 0.0, "mean_absolute_difference_as_percent_of_the_mean_size": 8.4, "mean_absolute_difference_in_changes_between_members_as_percent_of_their_mean_size": 113.3}, "rev-vdW-DF2 against r²SCAN+rVV10": {"on_each_member's_sign": {"agree": 2, "disagree": 0}, "on_each_pair's_order": {"agree": 0, "disagree": 1}, "mean_difference": 0.41, "mean_absolute_difference_as_percent_of_the_mean_size": 20.3, "mean_absolute_difference_in_changes_between_members_as_percent_of_their_mean_size": 146.7}, "RPBE against r²SCAN+rVV10": {"on_each_member's_sign": {"agree": 1, "disagree": 1}, "on_each_pair's_order": {"agree": 0, "disagree": 1}, "mean_difference": 2.12, "mean_absolute_difference_as_percent_of_the_mean_size": 105.2, "mean_absolute_difference_in_changes_between_members_as_percent_of_their_mean_size": 696.7}}}]}